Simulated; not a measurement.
{"formula": "Tl2(IO3)3", "space_group": "P-1", "property": "point defect", "of": {"defect": "Cl on O's site", "site": ["O", "2i", 0.4145, 0.1987, 0.4112]}, "method": {"name": "HSE06 supercell at one k-point, with the atoms held where r²SCAN left them after a search in PBEsol, and corrected for its size", "program": "VASP 6.6.1, with our DFT code for the band gap and the permittivities, and pydefect 0.10.1 for the correction"}, "notes": ["VASP then ran HSE06 on four of the defect's structures and on the perfect cell, with the atoms held. Those are the states that were stable in r²SCAN or might become so, and the hybrid hasn't tested any other charge. The valence-band top is the perfect cell's highest level, moved by r²SCAN's step from its k-point to the true top, and the gap of 3.0 eV is HSE06's by our DFT code. These values leave out spin–orbit coupling, which hardly changes the ground state's gap.", "Only the nearest neighbours are listed, so longer bonds may be left out.", "In such a compound of Tl, HSE06's gap may be too wide as well as too narrow, and the levels' depths err with it.", "The remaining notes are on the crystal's structure and ground state.", "The gap in r²SCAN is typically 20 to 30% too narrow, by our tests."], "structure": {"cell": {"a": 7.129, "b": 7.147, "c": 10.664, "alpha": 87.61, "beta": 72.51, "gamma": 72.22}, "sites": [["Tl", "1a", 0, 0, 0], ["Tl", "1e", 0.5, 0.5, 0], ["Tl", "2i", 0.1652, 0.0381, 0.5979], ["I", "2i", 0.034, 0.5246, 0.8108], ["I", "2i", 0.4129, 0.4474, 0.3686], ["I", "2i", 0.4463, 0.9645, 0.1926], ["O", "2i", 0.0426, 0.5487, 0.3213], ["O", "2i", 0.081, 0.2112, 0.1817], ["O", "2i", 0.1577, 0.5466, 0.0491], ["O", "2i", 0.2859, 0.1461, 0.8118], ["O", "2i", 0.3219, 0.8375, 0.326], ["O", "2i", 0.3384, 0.5608, 0.61], ["O", "2i", 0.4145, 0.1987, 0.4112], ["O", "2i", 0.4335, 0.827, 0.0536], ["O", "2i", 0.4665, 0.6195, 0.8097]], "relaxed_in": "r²SCAN", "starting_structure": "a calculated one from the Materials Project"}, "values": {"host_band_gap_eV": 2.96, "stable_charges": [1, -1], "transition_levels": [{"charges": "+1/-1", "above_valence_band_eV": 2.15, "below_conduction_band_eV": 0.81}]}, "ground_state": {"method": "r²SCAN", "program": "our DFT code", "energy_above_hull_meV_per_atom": 0, "magnetic_order": "none"}, "notes_on_the_results": {"notes": ["Charges from +1 to −1 were calculated, in a supercell of 84 atoms whose images lie 11.5 Å apart. There, at one mean-value k-point, away from Γ, VASP relaxed 13 defect structures with PBEsol, and then, with r²SCAN, the best at each charge that the defect held. A relaxation stops, often at its first step in the second functional, once it is predicted to gain under 4 meV more in the first or 8 meV in the second, and that gain is counted. One that runs out of steps may have up to 50 meV left. The size correction (after Kumagai and Oba) uses a static permittivity of 11.2 to 18.8 by axis. Of three sites it is on the one that is lowest at a charge of +1, by 0.03 and 0.29 eV in PBEsol. Its other charges were started only there, and on another site its levels may differ. Of the nine sites that O has, only three were calculated.", "As the Fermi level rises through the gap, the defect's charge goes from +1 to −1. (+1/−1) lies 2.15 eV above the valence-band top and 0.81 eV below the conduction-band bottom. It takes more than one electron at once (negative U), and there the charge 0 lies 0.18 eV higher.", "Counting from the valence-band top, the study from r²SCAN's energies, in the same gap, has (+1/0) at 1.92 eV; (0/−1) at 2.09 eV. That study's energy at a charge of 0 isn't plain r²SCAN's, whose self-interaction tends to spread a carrier. The trapped electron's energy is taken from its orbital, as calculated in the same structure without that carrier. Not all of that study's levels are settled.", "At a charge of +1, it has 1 I at 2.53 Å, 1 Tl at 3.04 Å and 1 O at 3.05 Å, where O had 1 I at 1.81 Å, 1 O at 2.68 Å and 1 Tl at 2.72 Å. At a charge of −1, it has 1 I at 2.69 Å, 2 Tl at 2.81 to 3.17 Å and 3 O at 2.92 to 3.19 Å, where O had 2 I at 1.81 to 2.84 Å, 2 Tl at 2.72 to 2.93 Å and 2 O at 3.09 to 3.24 Å (of which 1 I is now 3.42 Å away), and lies 1.7 Å off the site, and one O atom has moved 1.4 Å away from the defect's site.", "With self-interaction taken out, the study in r²SCAN traps an electron 1.04 eV from the conduction-band bottom, at a charge of 0. Methods can differ by half an eV or more on such a carrier, even on one structure."], "on_the_method": {"known_error": "Twenty donors' levels were 0.13 eV from measured ones on average, but the eight deeper than 0.1 eV were 0.3 off and the worst 1.2."}}, "run_times": {"this_property": ["Our DFT code, r²SCAN single point, 2 runs (28 atoms): 10 s (24 k-points) and 15 s (90 k-points) on 16 vCPUs.", "Our DFT code, HSE06 single point with band energies (28 atoms, 24 k-points, bands at 5 k-points): 4.7 min on 32 vCPUs (Intel Xeon).", "Our DFT code, r²SCAN single point with band energies (28 atoms, 48 k-points, bands at 4 k-points): 11 s on 16 vCPUs (AMD EPYC).", "Our DFT code, r²SCAN DFPT Γ-point phonons, permittivity and Born charges with their ground state (28 atoms, 32 k-points, further k-points of its own for the field's response): 96 s on 16 vCPUs (AMD EPYC).", "pydefect, finite-size charge corrections, 26 runs: 2 to 4 s each on 4 vCPUs, summing to 68 s.", "Its runs, timed or not, include those on the perfect crystal, and the semilocal search for the defect's structures."]}}